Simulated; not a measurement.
{"formula": "In2S5", "space_group": "C2/c", "property": "electric field gradients and quadrupole couplings", "method": {"name": "r²SCAN+rVV10", "program": "dft", "known_error": "In our tests on 74 crystals, 83 quadrupole couplings of various elements lay typically 10% from the measured ones, and within 25% four times in five, though small ones can be far off."}, "notes": ["The gradients are for atoms at rest. Vzz is the tensor's principal value of largest size. A coupling is the size of eQVzz/h, for the isotope's tabulated quadrupole moment Q (Stone, IAEA, INDC(NDS)-0833, 2021). A site's number counts its element's sites in the structure's order.", "Spin–orbit coupling is left out, which can move the gradients at and beside In. In our tests it moved some heavy elements' by next to nothing, and Bi's in Bi₂Se₃ by over half.", "The remaining notes are on the crystal's structure and ground state.", "The gap in r²SCAN+rVV10 is typically 20 to 30% too narrow, by our tests."], "caution": "Some of these results are doubtful; see the notes after them.", "values": {"sites": {"In1": {"Vzz_1e21_V_per_m2": -12.4, "asymmetry": 0.53, "Vzz_axis": "towards a neighbouring S", "isotope": "115In", "quadrupole_coupling_size_MHz": 231, "highest_NQR_line_MHz": 37.5}, "In2": {"Vzz_1e21_V_per_m2": 14.7, "asymmetry": 0.69, "Vzz_axis": "towards a neighbouring S", "isotope": "115In", "quadrupole_coupling_size_MHz": 275, "highest_NQR_line_MHz": 44.0}, "In3": {"Vzz_1e21_V_per_m2": -14.6, "asymmetry": 0.77, "Vzz_axis": "towards a neighbouring S", "isotope": "115In", "quadrupole_coupling_size_MHz": 273, "highest_NQR_line_MHz": 43.2}, "S1": {"Vzz_1e21_V_per_m2": -28.1, "asymmetry": 0.5, "isotope": "33S", "quadrupole_coupling_size_MHz": 47.2, "highest_NQR_line_MHz": 24.6}, "S2": {"Vzz_1e21_V_per_m2": -5.89, "asymmetry": 0.79, "isotope": "33S", "quadrupole_coupling_size_MHz": 9.89, "highest_NQR_line_MHz": 5.43}, "S3": {"Vzz_1e21_V_per_m2": -19.9, "asymmetry": 0.94, "isotope": "33S", "quadrupole_coupling_size_MHz": 33.3, "highest_NQR_line_MHz": 18.9}, "S4": {"Vzz_1e21_V_per_m2": 4.07, "asymmetry": 0.81, "isotope": "33S", "quadrupole_coupling_size_MHz": 6.84, "highest_NQR_line_MHz": 3.77}, "S5": {"Vzz_1e21_V_per_m2": 20.3, "asymmetry": 0.89, "isotope": "33S", "quadrupole_coupling_size_MHz": 34.1, "highest_NQR_line_MHz": 19.2}, "S6": {"Vzz_1e21_V_per_m2": -28.9, "asymmetry": 0.51, "isotope": "33S", "quadrupole_coupling_size_MHz": 48.4, "highest_NQR_line_MHz": 25.3}, "S7": {"Vzz_1e21_V_per_m2": 3.65, "asymmetry": 0.84, "isotope": "33S", "quadrupole_coupling_size_MHz": 6.13, "highest_NQR_line_MHz": 3.4}, "S8": {"Vzz_1e21_V_per_m2": 18.3, "asymmetry": 0.84, "isotope": "33S", "quadrupole_coupling_size_MHz": 30.7, "highest_NQR_line_MHz": 17.1}}}, "structure": {"cell": {"a": 14.901, "b": 3.989, "c": 34.318, "beta": 100.05}, "sites": [["In", "8f", 0.0272, 0.2107, 0.4505], ["In", "8f", 0.1186, 0.2932, 0.6203], ["In", "8f", 0.2029, 0.1701, 0.7868], ["S", "4e", 0, 0.4041, 0.25], ["S", "8f", 0.022, 0.2026, 0.126], ["S", "8f", 0.0501, 0.2973, 0.798], ["S", "8f", 0.0713, 0.2962, 0.5413], ["S", "8f", 0.189, -0.0605, 0.9629], ["S", "8f", 0.199, 0.2315, 0.9148], ["S", "8f", 0.1913, 0.1743, 0.7083], ["S", "8f", 0.2171, -0.0791, 0.8676]], "relaxed_in": "r²SCAN+rVV10", "starting_structure": "a guess, made by putting other elements into another crystal's structure, and relaxing or resizing it with learned potentials"}, "ground_state": {"method": "r²SCAN+rVV10", "program": "dft", "energy_above_hull_meV_per_atom": 81, "magnetic_order": "none"}, "notes_on_the_results": {"notes": ["By Löwdin's projections, In1's p orbital along the axis of Vzz holds 0.54 electrons, and the two across it 0.48 each on average; In2's p orbital along the axis of Vzz holds 0.46 electrons, and the two across it 0.51 each on average; In3's p orbital along the axis of Vzz holds 0.54 electrons, and the two across it 0.48 each on average. These counts move charge from anions to cations, so they compare only between sites with like neighbours, and to about 0.03 electron. In our tests an imbalance of under 0.2 electron followed the gradient poorly.", "Where the asymmetry is near 1, Vzz's sign and axis say little.", "The remaining notes are on the crystal's structure and ground state.", "The crystal's relaxation moved far from the starting structure.", "Another structure of this formula, one built by analogy with a form of In₂Te₅, in space group Cc, lies 8 meV per atom below the crystal."]}, "run_times": {"this_property": ["r²SCAN+rVV10 single point with electric field gradients (42 atoms, 45 k-points): 35 s on 16 vCPUs (AMD EPYC).", "r²SCAN+rVV10 single point (42 atoms, 45 k-points): 61 s on 16 vCPUs (AMD EPYC).", "Together these used 26 vCPU-minutes."]}}